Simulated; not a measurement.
{"formula": "HfZr2FeCu2Al3", "space_group": "Amm2", "property": "surface energy and work function", "of": {"face": "(0 1 1)", "terminations": ["Al, with ZrFeAl at 1.36 Å, Al at 2.71 Å, Cu at 3.22 Å and Hf at 3.64 Å beneath it as cut", "Cu, with Zr at 0.42 Å beneath it as cut"]}, "method": {"name": "r²SCAN on a slab", "program": "dft", "known_error": "In our r²SCAN tests on four faces of Fe and Ni, work functions were 0.25 to 1.0 eV too low, and Fe's mean surface energy matched measurement; other magnets' are untested."}, "notes": ["The slab was started in the crystal's magnetic order, and no other was tried at the face.", "The surface stress is rough: in our test on one face of a metal, it went from 0.8 to 1.9 N/m with the mesh and the thickness.", "The moments are sizes, for each element's outermost atoms, however deep those lie. Each is within a sphere whose radius is about 0.4 of its atom's shortest bond, so a change in that bond at the face changes the value by that alone.", "The cut breaks 15.3 Zr–Al (3.07 to 3.09 Å), 11.4 Cu–Al (2.49 to 2.50 Å), 7.6 Hf–Al (3.05 Å), 7.6 Zr–Cu (2.83 Å), 3.8 Hf–Zr (3.38 Å), 3.8 Zr–Fe (2.67 Å) and 3.8 Zr–Zr (3.39 Å) bonds per nm², for the two new faces together.", "The slab's two sides differ, so its energy and stress are their means, and any pair of numbers is in the order of the terminations.", "The slab is bare and stoichiometric. A learned potential (PET-OMat) chose its cut and starting positions, from which r²SCAN relaxed it, with its middle held. A reconstruction may have been missed, and no other thickness was tried.", "The values leave out spin–orbit coupling.", "The remaining notes are on the crystal's structure and ground state.", "r²SCAN puts the magnetic metals Cr, Fe and Co too low in energy beside many of their compounds, so one that has been made can seem unstable, most of all where that element is among its competing phases.", "A non-collinear magnetic order, of which none was calculated, may be lower.", "r²SCAN can give a metal moments that are too large, or that the real one lacks, and can choose the wrong order."], "values": {"mean_surface_energy_J_per_m2": 1.98, "work_function_eV": [4.28, 3.93], "mean_tensile_surface_stress_averaged_over_directions_N_per_m": 1.8, "outer_atoms_move_out_from_slab_middle_A": [{"Al": -0.14}, {"Cu": -0.13}], "moment_within_spheres_of_topmost_atoms_μB": [{"Fe": 2.3}, {"Fe": 1.59}], "their_moment_within_spheres_in_the_crystal_μB": [{"Fe": 1.7}, {"Fe": 1.7}]}, "structure": {"cell": {"a": 4.079, "b": 11.1, "c": 6.485}, "sites": [["Hf", "2a", 0, 0, 0], ["Zr", "4d", 0, 0.2054, 0.3839], ["Fe", "2a", 0, 0, 0.5971], ["Cu", "4e", 0.5, 0.1644, 0.0894], ["Al", "2b", 0.5, 0, 0.3497], ["Al", "4e", 0.5, 0.1216, 0.7113]], "relaxed_in": "r²SCAN", "starting_structure": "a calculated one from the Open Quantum Materials Database", "slab": {"atoms": 36, "thickness_A": 11.2, "surface_cell": {"a": 7.61, "b": 7.61, "gamma": 115.2}}}, "ground_state": {"method": "r²SCAN", "program": "dft", "energy_above_hull_meV_per_atom": 64, "magnetic_order": "antiferromagnetic"}, "notes_on_the_results": {"notes": ["Another cut of this face gives 2.01 J/m², as the mean of its two sides."]}, "run_times": {"this_property": ["The learned potential PET-OMat, first guess at the structure, which DFT may not use (18 atoms): 8 s on 4 vCPUs (AMD EPYC).", "The learned potential PET-OMat, screening and relaxations of candidate slabs, 4 runs (at most 96 atoms): from 28 s (1 face) to 4.5 min (12 faces) on 16 vCPUs, summing to 8.3 min.", "r²SCAN relaxation in a fixed cell, 4 runs (spin-polarised, cell with vacuum): from 2.6 min (36 atoms, 25 k-points, 6 steps) to 18 min (54 atoms, 24 k-points, 6 steps) on 16 vCPUs (Intel Xeon), summing to 30 min.", "r²SCAN single point, 7 runs (spin-polarised): from 4.0 min (18 atoms, 768 k-points) to 7.3 min (18 atoms, 756 k-points) on 16 vCPUs (Intel Xeon), summing to 42 min.", "Together these used 22 vCPU-hours.", "These runs were for 4 cuts of its faces together."]}}